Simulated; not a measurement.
{"formula": "Y4PdGa", "space_group": "C2/c", "property": "plasma frequency and Fermi velocity", "method": {"name": "r²SCAN", "program": "The DFT code and BoltzTraP2 26.3.1", "known_error": "In our tests on 28 metals, its plasma frequencies missed the measured ones by 13% in the median and were mostly too high, most of all in the magnets Fe and FeSn, at 1.7 and 2.6 times the measured."}, "notes": ["BoltzTraP2 interpolated the bands from 1378 irreducible k-points. The sums over the Fermi surface are at 300 K, without spin–orbit coupling. The plasma frequency is Drude's, unscreened. All electrons are taken to have one mean free path λ, which isn't calculated. Correlations that make electrons heavier are left out.", "These are the figures of the magnetic order that is given, and can change much with that order."], "caution": "The crystal's structure or ground state is in some doubt; see the notes after the results.", "values": {"plasma_frequency_eV": 2.12, "rms_fermi_velocity_1e5_m_per_s": 2.24, "resistivity_times_mean_free_path_1e-16_ohm_m2": 27.4, "lowest_plasma_frequency_eV": 1.6, "highest_plasma_frequency_eV": 2.89, "resistivity_times_mean_free_path_along_best_axis_1e-16_ohm_m2": 16.3, "resistivity_times_mean_free_path_along_worst_axis_1e-16_ohm_m2": 42.1, "spin_polarisation_of_current_percent": -12}, "structure": {"cell": {"a": 8.974, "b": 13.585, "c": 6.305, "beta": 122.51}, "sites": [["Y", "8f", 0.1256, 0.1864, 0.0958], ["Y", "8f", 0.2055, 0.4357, 0.2903], ["Pd", "4e", 0, 1.0014, 0.25], ["Ga", "4e", 0, 0.6291, 0.25]], "relaxed_in": "r²SCAN", "starting_structure": "a calculated one from the Alexandria database"}, "ground_state": {"method": "r²SCAN", "program": "dft", "energy_above_hull_meV_per_atom": 95, "magnetic_order": "ferromagnetic"}, "notes_on_the_results": {"notes": ["The plasma frequency is 2.89 eV at 8° from c, 1.60 at 8° from the normal to the bc plane and 1.60 along b, with a root mean square of 2.12.", "The resistivity times λ is 16.3 × 10⁻¹⁶ Ω m² at 9° from c, 40.9 at 9° from the normal to the bc plane and 42.1 along b, with a harmonic mean of 27.4.", "The mean plasma frequency is 1.41 eV for the majority spin and 1.59 eV for the minority spin, which add in squares. In these sums the two spins have 0.62 and 0.30 states per eV and atom, with root-mean-square velocities of 1.82 and 2.92 × 10⁵ m/s. With one relaxation time, the current's spin polarisation is 12%, in favour of the minority spin.", "The remaining notes are on the crystal's structure and ground state.", "DFT often gives a metal weak moments that the real one lacks, so this one's may not be real."]}, "run_times": {"this_property": ["r²SCAN single point with band energies, 9 runs (12 atoms, 288 k-points, spin-polarised): from 5.6 min (bands at 320 k-points) to 6.7 min (bands at 201 k-points) on 16 vCPUs (AMD EPYC), summing to 55 min.", "BoltzTraP2, band interpolation and Boltzmann transport, 4 runs (12 atoms, 19 bands): from 3 s (77 irreducible k-points) to 11 s (1,378 irreducible k-points) on 4 vCPUs, summing to 25 s.", "Together these used 15 vCPU-hours."]}}